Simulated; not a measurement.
{"property": "capture of carriers at a defect's level", "host": "Hf₀.₅Zr₀.₅O₂ in hafnia's polar orthorhombic form, with Hf and Zr in alternate (001) planes", "formula": "HfZrO4", "space_group": "Pc", "defect": "F on a site of O next to a vacancy of Hf", "symbol": "F_O–v_Hf", "level": "(-1/-2)", "lies_on": "site 1 of O's 4 kinds (1 Hf and 2 Zr at a mean 2.11 Å in the crystal)", "method": "Every value is calculated by DFT, and not measured, in our plane-wave PAW DFT code. Each is under its method's name: the screened hybrid HSE06; DD-r²SCAN, which is r²SCAN with a share of 1/ε∞ = 0.205 of unscreened exact exchange; the middle-range hybrid HISS; or plain r²SCAN, whose gap is too narrow. The cell has 144 sites, on r²SCAN's lattice, with one mean-value k-point and smooth cutoffs centred on 510 eV (HSE06 and HISS) and 570 eV (DD-r²SCAN and r²SCAN). Each charge's start came from a search of many sites, shapes and spins in r²SCAN and HSE06, on an earlier build. HSE06 relaxed those starts. To find two states that a downhill path joins, one charge's structure is then given the other charge and relaxed. Each method relaxed both states at those spins, and followed each along the line through the minima, with closed shells kept unpolarised. Lower electronic states were searched for at both minima's structures, and not at the other points. The points take a looser SCF tolerance than the default, which moved a test's energy by under 0.2 meV. Where the carrier leaves its orbital on the defect, the difference of the two curves is extended as a straight line. Levels have Kumagai and Oba's correction (Phys. Rev. B 89, 195205), and count from that method's own band edges. The ions beyond the cell are added, as a second vibration that a point charge displaces, to the relaxation energies, Huang–Rhys factors, light, barriers and cross-sections. Cross-sections follow Alkauskas, Yan and Van de Walle (Phys. Rev. B 90, 075202), on each method's anharmonic curves. All take HSE06's electron–phonon coupling with the bands within 26 meV of the edge, uncorrected for the cell's charge, and a point charge's Sommerfeld factor at HSE06's harmonic mean mass. That analysis is by our own code. There is no spin–orbit coupling, dispersion term, vibrational entropy or narrowing of the gap by vibrations.", "lab_check": {"result": "This kind missed most of the marks that were set before it was compared with measurements. Only its levels passed. The figures are HSE06's, mostly for Si, Ge and GaN, and no gate oxide or silicon nitride was checked.", "levels": "Passed in HSE06 and DD-r²SCAN, and missed in the other two. 55 of 57 were found, and missed by 0.13 eV on average (10% of the gap), and by up to 0.67. DD-r²SCAN's missed by 0.13, HISS's by 0.18 and r²SCAN's by 0.28. Differences within a host missed by 0.14 eV, which is 90% of their mean size, though those over 0.2 eV had the right sign in 93% of pairs. The only three in oxides (Ga₂O₃ and ZnO) were all about 0.4 eV too shallow (34 to 71% of their depth). HSE06's gaps of GaN and AlN are 8% too narrow, and the other hybrids' 5 to 16% too wide. Oxides' gaps may be further off.", "relaxation_energies": "Missed. 20 were too large by 0.17 eV on average (53% of the measured mean), as an offset and not a factor, and the other hybrids' were larger still. In GaN about 0.07 eV of that comes from how the measured ones are defined. Changes within a host were good to 28%, and those over 0.1 eV had the right sign in 96% of pairs. Ten phonon energies were 37% too low, largely as they leave out the ions beyond the cell.", "light": "Missed. All 16 energies were too low, by 0.45 eV on average (17%; DD-r²SCAN's missed by 12% and HISS's by 11%) and by up to 1.3 in ZnO, though changes over 0.2 eV within a host all had the right sign. Ten widths in GaN were within 11% on average, but their order was unreliable.", "cross_sections": "Missed badly. 30 of 44 got a value. The 16 that release under three times their relaxation energy were off by a median factor of 10, and by up to 10⁵. The other 14 were off by a median factor of about 6,000, and by up to 10¹⁰ or more, nearly all too low, as were all 7 at attractive centres.", "barriers": "Missed. The cross-sections' own had a value for only 11, which missed by 0.02 eV on average, or as much as their size. Of the 16 classical barriers on the curves, 8 were under 0.1 eV, and the rest were 0.12 to 2.3 eV. So a high barrier or a small cross-section here doesn't show that the real capture is slow."}, "known_error": "A random sample, of 69 levels of 25 defects, was repeated in HSE06 in a cell about twice as large, at one k-point. In gaps over 2 eV the levels moved by 0.3% of the gap on average, the relaxation energies by 1.5% of their mean and the barriers by 5% of theirs. In narrower gaps those were 1.3%, 7% and 27%, the last mostly in a few cases. Cross-sections typically moved under twofold, but at worst by over 10⁵ (in Ge). By the later, fuller set of those repeats, about one in nine distances between the minima, and one in seven Huang–Rhys factors, moved by 10% or more. Searching 26 crossings in all coordinates changed their barriers by about 20% of their mean, and lowered 5 by over 0.1 eV. In a small cell, VASP's HSE06 repeated 172 sums of the two relaxation energies to 0.3% of their mean in the wider gaps, and to 0.5% in the narrower. In one more it ended in another electronic state, and was 55% higher. A barrier that rests on an extended curve is rough. Searching 61 defects again, with three times the random moves, found a lower state at 7 of their 183 stable charges (4%).", "definitions": "Q is the mass-weighted distance along the straight line from the higher charge's minimum (x = 0) to the lower's (x = 1). A charge's relaxation energy is its energy at the other's structure above its own minimum. Its phonon energy is from the cell's curvature along Q about that minimum, and its Huang–Rhys factor counts the phonons in its relaxation. A barrier on the curves is the least classical energy at which the two states meet, with the carrier at its band's edge. Tunnelling or a crossing off the line can make a real activation energy far lower, and a repulsive centre's field adds to it. Marcus's is (released − λ)²/4λ, for the mean relaxation energy λ, where the two are within twofold. A capture is inverted if it releases more than the final charge's relaxation energy. Light's energies are vertical ones, between the level and that band's edge. They're given where they lie in the gap and both charges keep the carrier on the defect, and don't show that it glows. A width is at half height, for a Gaussian. It takes one vibration along the line for all those in the cell, and so is narrower than they would give wherever soft and stiff ones both take part. A cross-section is for direct capture by many phonons alone, into one final structure, and is the coefficient over √(3kT/m), with the density-of-states mass. It leaves out capture through excited or hydrogen-like states, other vibrations, Auger capture and light, so a real one can be far larger. The carrier is taken to be in its band, though many oxides trap holes by themselves. A host's atom between the sites, with an empty site beside it, has sometimes just swung aside by about 1 Å, with its bonds whole. A small v is a vacancy.", "notes_with_values_in_HSE06_unless_they_name_another_method": ["In this host HSE06 traps a hole with no defect, about 0.35 eV from its band's edge. So a defect binds one only by as much as its level is deeper than that.", "Some of these results are doubtful; see the notes after them."], "band_gap_eV": {"HSE06": 5.62, "DD-r²SCAN": 6.33, "HISS": 6.49, "r²SCAN": 4.47}, "level_above_valence_band_eV": {"HSE06": 2.07, "DD-r²SCAN": 2.17, "HISS": 2.55, "r²SCAN": 1.1}, "distance_between_the_minima_u½Å": {"HSE06": 5.55, "DD-r²SCAN": 5.48, "HISS": 5.47, "r²SCAN": 5.45}, "longest_move_of_an_atom_Å": {"HSE06": 1.07, "DD-r²SCAN": 1.05, "HISS": 1.07, "r²SCAN": 1.03}, "part_of_each_relaxation_energy_from_ions_beyond_the_cell_eV": 0.29, "states": [{"charge": -1, "net_spin_μB": 0, "structure_in_HSE06": "One F lies on a 3-fold site of O, with 2 Zr at 2.06 to 2.15 Å and 2 O at 2.61 to 2.64 Å. A 7-fold site of Hf is empty, 2.39 Å from the F. Of the host's other atoms, these have drawn together: O–O from 2.72 to 1.45 Å. Of the host's other atoms, these have drawn apart: O–Hf from 2.14 to 3.23 Å.", "relaxation_is_a_rough_one_from_an_extended_curve_in": "r²SCAN", "relaxation_energy_eV": {"HSE06": 2.9, "DD-r²SCAN": 2.96, "HISS": 3.69, "r²SCAN": 1.92}, "phonon_energy_meV": {"HSE06": 87, "DD-r²SCAN": 87, "HISS": 96, "r²SCAN": 78}, "Huang_Rhys_factor": {"HSE06": 34.0, "DD-r²SCAN": 34.0, "HISS": 39.0, "r²SCAN": 24.0}}, {"charge": -2, "net_spin_μB": 1, "structure_in_HSE06": "One F lies on a 3-fold site of O, with 2 Zr at 2.06 to 2.16 Å and 2 O at 2.63 to 2.66 Å. A 7-fold site of Hf is empty, 2.37 Å from the F.", "relaxation_is_a_rough_one_from_an_extended_curve_in": "HSE06, DD-r²SCAN, HISS and r²SCAN", "relaxation_energy_eV": {"HSE06": 4.42, "DD-r²SCAN": 4.72, "HISS": 5.02, "r²SCAN": 4.11}, "phonon_energy_meV": {"HSE06": 50, "DD-r²SCAN": 51, "HISS": 52, "r²SCAN": 49}, "Huang_Rhys_factor": {"HSE06": 86.0, "DD-r²SCAN": 91.0, "HISS": 94.0, "r²SCAN": 82.0}}], "electron_capture": {"reaction": "F_O–v_Hf(-1) + e⁻ → F_O–v_Hf(-2)", "centre": "repulsive", "energy_released_eV": {"HSE06": 3.55, "DD-r²SCAN": 4.16, "HISS": 3.94, "r²SCAN": 3.37}, "barrier_rests_on_an_extended_curve_in": "HSE06, DD-r²SCAN, HISS and r²SCAN", "barrier_on_the_curves_eV": {"HSE06": 0.09, "DD-r²SCAN": 0.03, "r²SCAN": 0.07}, "Marcus's_barrier_eV": {"HSE06": 0.0, "DD-r²SCAN": 0.01, "HISS": 0.01}, "no_cross_section": "No usable electron–phonon coupling was obtained."}, "hole_capture": {"reaction": "F_O–v_Hf(-2) + h⁺ → F_O–v_Hf(-1)", "centre": "attractive", "energy_released_eV": {"HSE06": 2.07, "DD-r²SCAN": 2.17, "HISS": 2.55, "r²SCAN": 1.1}, "barrier_rests_on_an_extended_curve_in": "r²SCAN", "Marcus's_barrier_eV": {"HSE06": 0.17, "DD-r²SCAN": 0.18, "HISS": 0.19}, "no_cross_section": "No usable electron–phonon coupling was obtained."}, "agreement_between_methods": {"the_level_lies": {"in the gap's lower half": "HSE06, DD-r²SCAN, HISS and r²SCAN"}, "the_lower_barrier_on_the_curves_is": {"the electron's": "HSE06, DD-r²SCAN, HISS and r²SCAN"}, "the_electron's_capture_is": {"not inverted": "HSE06, DD-r²SCAN, HISS and r²SCAN"}, "the_hole's_capture_is": {"not inverted": "HSE06, DD-r²SCAN, HISS and r²SCAN"}, "range_of_λ_among_the_hybrids_as_percent_of_its_mean": 17}, "atoms_in_HSE06": {"orbital_that_takes_the_carrier": "By Löwdin's projections at x = 0.44 and one k-point, which can make like atoms differ, it has 49% on O1 (mostly p) and 32% on O2 (mostly p), and 3% on the half of the atoms that is furthest from the defect.", "bonds_and_near_distances_that_change_most_Å_from_-1_to_-2": ["O2–O1 1.448 → 2.788", "O1–Hf2 3.226 → 2.108", "O1–O5 3.241 → 4.195", "O4–O1 3.859 → 4.547", "O1–O11 2.87 → 2.21", "O2–Zr4 2.738 → 3.076", "Zr3–O2 2.253 → 1.984", "O1–F1 3.026 → 3.212", "O2–Hf1 2.125 → 1.938", "Zr3–O12 2.262 → 2.384"], "shortest_distances_between_a_vacancy's_neighbours_Å": ["O–O 1.45 → 2.79 (2.72 in the perfect crystal)", "O–F 2.64 → 2.66 (2.53 in the perfect crystal)", "O–O 2.74 → 2.73 (2.53 in the perfect crystal)", "O–O 2.78 → 2.76 (2.53 in the perfect crystal)", "O–O 2.81 → 2.79 (2.54 in the perfect crystal)", "O–O 2.87 → 2.88 (2.66 in the perfect crystal)"], "columns": "atom | place at x = 0, in Å from the defect's middle | move to x = 1, in Å | moments at x = 0 and 1, in μB | Bader charges likewise", "nearest_atoms": ["F1 | 0.26 0.50 1.05 | -0.01 0.00 -0.02 | 0.00 0.00 | -0.79 -0.79", "O1 | -0.21 0.96 -1.90 | -0.90 0.55 0.20 | 0.00 0.77 | -0.65 -0.83", "Zr1 | -0.66 2.28 1.53 | -0.02 0.00 -0.01 | 0.00 0.00 | 2.76 2.76", "O2 | 1.22 0.75 -1.97 | 0.31 -0.10 0.02 | 0.00 0.01 | -0.79 -1.29", "Zr2 | 2.07 -0.56 1.51 | -0.01 0.00 -0.01 | 0.00 0.00 | 2.74 2.74", "O3 | -1.77 -1.54 0.28 | 0.00 0.01 0.01 | 0.00 0.00 | -1.30 -1.31", "O4 | 1.07 -1.91 0.33 | 0.00 -0.01 0.00 | 0.00 0.00 | -1.32 -1.32", "O5 | 0.97 -2.01 -2.44 | 0.02 -0.04 0.02 | 0.00 0.00 | -1.33 -1.34", "O6 | -2.00 -1.67 -2.45 | 0.02 0.04 0.01 | 0.00 0.00 | -1.31 -1.32", "O7 | 1.49 0.50 3.35 | 0.00 0.00 0.00 | 0.00 0.00 | -1.37 -1.38", "O8 | 2.83 1.17 0.71 | 0.01 -0.01 0.02 | 0.00 0.00 | -1.38 -1.38", "O9 | -2.31 1.22 0.74 | -0.06 0.02 0.07 | 0.00 0.00 | -1.36 -1.36", "O10 | -1.15 1.21 3.32 | -0.01 0.01 0.00 | 0.00 0.00 | -1.38 -1.38", "Zr3 | 1.99 -0.57 -3.62 | 0.00 0.08 0.11 | 0.00 0.00 | 2.74 2.74", "Hf1 | 2.37 2.27 -1.04 | -0.02 -0.10 -0.04 | 0.00 0.00 | 2.77 2.75", "Zr4 | -0.44 2.16 -3.63 | -0.08 0.04 -0.01 | 0.00 0.01 | 2.72 2.73", "Hf2 | -3.02 2.23 -0.95 | 0.04 -0.04 -0.05 | 0.00 0.01 | 2.75 2.76", "O11 | -1.84 3.30 -2.27 | -0.01 0.20 -0.01 | 0.00 0.16 | -1.40 -1.31", "O12 | 3.63 -1.51 -4.87 | 0.03 -0.01 0.00 | 0.00 0.00 | -1.39 -1.39"]}, "curves_in_HSE06": {"columns": "x | Q in u½Å | the cell's energy in eV above its own minimum, of F_O–v_Hf(-1) | of F_O–v_Hf(-2). Brackets mark a point that the curve leaves out, as one charge's electrons are changing their state there or before it, and a dash one that wasn't obtained.", "points": ["-0.25 | -1.39 | 2.660 | (6.354)", "-0.20 | -1.10 | 1.449 | (5.143)", "-0.14 | -0.78 | 0.633 | (4.328)", "-0.09 | -0.52 | 0.250 | (3.946)", "0.00 | 0.00 | 0.000 | (3.689)", "0.11 | 0.62 | 0.224 | 3.039", "0.22 | 1.23 | 0.710 | 2.156", "0.33 | 1.85 | 1.272 | 1.520", "0.44 | 2.47 | 1.801 | 1.107", "0.56 | 3.08 | 2.230 | 0.829", "0.67 | 3.70 | 2.484 | 0.591", "0.78 | 4.32 | 2.587 | 0.319", "0.89 | 4.93 | 2.606 | 0.092", "1.00 | 5.55 | 2.616 | 0.000", "1.14 | 6.34 | (2.821) | 0.211", "1.23 | 6.84 | (3.210) | 0.646", "1.32 | 7.34 | (3.961) | 1.455", "1.41 | 7.81 | (5.122) | 2.664"]}, "host_crystal": {"primitive_cell_Å": ["0.0000 5.0511 0.0000", "-0.0077 0.0000 5.0781", "5.2654 0.0000 -0.0080"], "supercell_matrix": [[-2, 1, -1], [1, -2, -1], [-1, -2, 1]], "nearest_image_Å": 12.5, "means_over_directions_in_r²SCAN": {"optical_permittivity": 4.88, "static_permittivity": 23.6, "mean_longitudinal_optical_phonon_meV": 83}, "masses_of_one_band_and_valley_in_HSE06": {"electron": {"density_of_states": 1.8, "harmonic_mean": 1.8}, "hole": {"density_of_states": 2.5, "harmonic_mean": 1.7}}}, "notes_on_the_results": {"notes_with_values_in_HSE06_unless_they_name_another_method": ["F_O–v_Hf(-1) is never the lowest charge (a negative U), by at least 0.04 eV: 0 and -3 are equal at 1.72 eV from the valence band's edge, though their lowest states and its own aren't all on one kind of site.", "At the other charge's structure F_O–v_Hf(-1) has a lower electronic state than the one whose values are given: by 0.85 eV in HSE06 (net spin 2 μB), 1.08 eV in DD-r²SCAN (net spin 2 μB) and 1.37 eV in HISS (net spin 2 μB).", "This F_O–v_Hf(-2) lies 0.08 eV above the lowest that was found at that charge, which lies on site 2 of O's 4 kinds (2 Hf and 1 Zr at a mean 2.11 Å in the crystal). The level between the two charges' lowest states, which needs a change of site, is at 1.99 eV from the valence band's edge.", "F_O–v_Hf(-2) is never the lowest charge (a negative U), by at least 0.31 eV: 0 and -3 are equal at 1.72 eV from the valence band's edge, though their lowest states and its own aren't all on one kind of site.", "In HSE06, DD-r²SCAN, HISS and r²SCAN an atom moves by over 0.6 Å, so one straight vibration describes the change only roughly."]}, "run_times": ["HSE06 relaxation and search for lower electronic states in our DFT code, 4 runs (143 atoms): 34 to 77 s each on one H100.", "HSE06 in our DFT code: both charges' relaxations, the points of both curves, and the searches for lower electronic states (143 atoms): 352 s on one H100.", "HSE06 relaxation of the perfect supercell, and band edges in the primitive cell, in our DFT code (144 atoms): 24 s on one H200.", "DD-r²SCAN in our DFT code: both charges' relaxations, the points of both curves, and the searches for lower electronic states (143 atoms): 448 s on one H100.", "DD-r²SCAN relaxation of the perfect supercell, and band edges in the primitive cell, in our DFT code (144 atoms): 31 s on one H200.", "HISS in our DFT code: both charges' relaxations, the points of both curves, and the searches for lower electronic states (143 atoms): 473 s on one H100.", "HISS relaxation of the perfect supercell, and band edges in the primitive cell, in our DFT code (144 atoms): 34 s on one H200.", "r²SCAN in our DFT code: both charges' relaxations, the points of both curves, and the searches for lower electronic states (143 atoms): 1,501 s on 32 vCPUs (Intel Xeon 6975P-C).", "r²SCAN relaxation of the perfect supercell, and band edges in the primitive cell, in our DFT code (144 atoms): 30 s on 32 vCPUs (AMD EPYC)."]}